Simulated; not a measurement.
{"title": "The binding of Mo–H pairs in Ru", "host": {"structure": "hexagonal close-packed", "space_group": "P6_3/mmc (194)", "sites_in_the_supercell": 96, "its_shortest_side_Å": 10.8}, "method": "Plane-wave PAW DFT in VASP 6.6.1, at 0 K and with no zero-point energy, in one periodic supercell of the ideal crystal. The learned potential PET-MAD proposed starts, and r²SCAN relaxed them. PBEsol and RPBE are single points on those structures, scaled to each one's own volume, and might themselves prefer others. All three share r²SCAN's corrections for a denser k-mesh and for elastic images. Relaxations were at a fixed lattice, at 420 eV on a 3×3×2 shifted mesh. The pairs' began shaken, and any symmetry that they nearly ended with was then made exact. The guests' values are from final single points at 500 eV, on a 4×4×4 shifted mesh, with Gaussian smearing of 0.2 eV extrapolated to none. The denser mesh is 6×6×6 shifted, with r²SCAN's density held, so VASP warns of its stress and forces, which aren't used. The ratios of the host's axes are r²SCAN's in our DFT code, another code. The potential relaxed 35 placings of the pair, and r²SCAN 4 of those: the nearest few, and the potential's lowest. So a lower form, or a bound one further apart, can have been missed. Sites are compared without the correction for images, with a replaced atom going to the bulk. Alone, Mo was first relaxed without spin, and then given a starting moment in the final point. No lone moment over 0.15 μB lasted, and the pairs ran without spin. A run with spin began with a few cycles of PBEsol+U, which aren't meant to converge, so that its moments started full. No value has a U.", "definitions": "A binding energy is the total energy of the two lone guests' cells, less that of the pair's cell and the perfect one, so it's positive where they attract. It's corrected for each cell's elastic energy with its periodic images, by point dipoles in an anisotropic continuum, from r²SCAN's stresses and stiffness in all three methods. Each guest is on the site that r²SCAN found lowest for it alone, of those listed as tried, and may shift in a pair. Only the lowest place of each sort is given, and another, such as a second kind of void, can lie within 0.03 eV. The host lacks only the atoms that the guests replace. No further vacancy, antisite or third guest takes part, and nothing precipitates, though any of those may lie far lower. Spins are collinear, with no spin–orbit coupling. A relaxation volume is that by which the free crystal would swell, and a moment is that in the atom's own sphere. A guest's neighbours are the host's atoms up to 0.35 Å beyond its nearest. A lone guest's offset of under 0.1 Å from its site may only be left from a shaken start.", "lab_check": "Pairs of a substitutional and an interstitial guest missed our mark against measurements. For O with Ti, V and Ta in Nb, r²SCAN binds too weakly by 0.19, 0.14 and 0.24 eV (27, 25 and 80%), so its mean error is 37% of their mean binding, where the mark was 30%. The signs and the order are right. Those measurements (Lauf and Altstetter, Acta Metall. 27, 1979) rest on a model of trapping in alloys of a few per cent. No other host, and no interstitial but O, was checked.", "known_errors": "The cell's size is probably the largest error. Going from 108 to 256 atoms moved r²SCAN's binding energy of the closest pair by 0.004 eV (2%) for Al–Al in Cu and 0.005 (10%) for Cu–Cu in Al, but by 0.08 (48%) for Ti–O in Al, whose greatest fell by 0.06 (60%). So one of under about 0.1 eV may be the cell's, even where the methods agree. Relaxing at the coarser settings can leave 0.02 eV, which is 20% of a weak binding of 0.1 eV. In five cases, denser meshes moved r²SCAN's by up to 0.024 eV (at most 14% of a case's largest), and the other two methods', with the shared correction, by up to 0.04 (at most 42%). In two, a higher cutoff with harder datasets moved them by up to 0.008 eV (5%). Those tests moved a lone guest's relaxation volume by up to 1.3 Å³ (20%). A harder search with the same potential, from another seed, found no lower pair in 6 of 6 cases. All these tests were in Al or Cu, but for one of the self-consistent mesh in Mo. Halving the smearing moves a binding energy by 0.005 eV on average (5% of a weak one), and by up to 0.025. No second code has repeated these values.", "host's_volume_per_atom_Å³": {"r²SCAN": 13.56, "PBEsol": 13.33, "RPBE": 13.97}, "lone_guests_in_r²SCAN": {"Mo": {"site": "in place of Ru", "neighbours_Å": "6 Ru at 2.65, 6 Ru at 2.72", "off_its_site_Å": 0.0, "Bader_charge": 0.83, "moment_μB": 0.0, "relaxation_volume_Å³": 2.0, "principal_elastic_dipoles_eV": [3.9, 3.9, 4.8]}, "H": {"site": "between the sites", "other_sites_tried_eV_above_it": {"off-centre in a vacancy of Ru": 2.34}, "neighbours_Å": "6 Ru at 1.93", "Bader_charge": -0.2, "relaxation_volume_Å³": 2.2, "principal_elastic_dipoles_eV": [4.6, 4.6, 4.8]}}, "pairs": [{"distance_Å": 1.99, "binding_energy_eV": {"r²SCAN": 0.046, "PBEsol": 0.044, "RPBE": 0.041}, "of_which_the_corrections_eV": {"for_images": 0.004, "to_the_densest_mesh": -0.006}, "r²SCAN": {"shared_neighbours": 4, "change_in_relaxation_volume_Å³": -0.1, "host's_largest_move_Å": 0.05, "Mo": {"neighbours_Å": "1 Ru at 2.61, 2 Ru at 2.65, 1 Ru at 2.66, 2 Ru at 2.69, 2 Ru at 2.72, 2 Ru at 2.73, 2 Ru at 2.78", "off_its_site_Å": 0.05, "Bader_charge": 0.84}, "H": {"neighbours_Å": "1 Ru at 1.90, 2 Ru at 1.93, 2 Ru at 1.95", "Bader_charge": -0.24}}}, {"distance_Å": 3.31, "binding_energy_eV": {"r²SCAN": 0.021, "PBEsol": 0.021, "RPBE": 0.018}, "of_which_the_corrections_eV": {"for_images": 0.004, "to_the_densest_mesh": -0.005}, "r²SCAN": {"shared_neighbours": 3, "change_in_relaxation_volume_Å³": -0.1, "host's_largest_move_Å": 0.04, "Mo": {"neighbours_Å": "2 Ru at 2.65, 4 Ru at 2.66, 2 Ru at 2.71, 2 Ru at 2.72, 2 Ru at 2.73", "off_its_site_Å": 0.01, "Bader_charge": 0.83}, "H": {"neighbours_Å": "1 Ru at 1.92, 3 Ru at 1.93, 2 Ru at 1.94", "Bader_charge": -0.2}}}, {"distance_Å": 3.57, "binding_energy_eV": {"r²SCAN": 0.018, "PBEsol": 0.017, "RPBE": 0.016}, "of_which_the_corrections_eV": {"for_images": 0.004, "to_the_densest_mesh": -0.004}, "r²SCAN": {"shared_neighbours": 2, "change_in_relaxation_volume_Å³": -0.1, "host's_largest_move_Å": 0.04, "Mo": {"neighbours_Å": "3 Ru at 2.65, 3 Ru at 2.66, 4 Ru at 2.72, 2 Ru at 2.73", "off_its_site_Å": 0.01, "Bader_charge": 0.83}, "H": {"neighbours_Å": "3 Ru at 1.93, 3 Ru at 1.94", "Bader_charge": -0.2}}}, {"distance_Å": 4.51, "binding_energy_eV": {"r²SCAN": 0.009, "PBEsol": 0.008, "RPBE": 0.009}, "of_which_the_corrections_eV": {"for_images": 0.004, "to_the_densest_mesh": -0.004}, "r²SCAN": {"shared_neighbours": 1, "change_in_relaxation_volume_Å³": -0.1, "host's_largest_move_Å": 0.05, "Mo": {"neighbours_Å": "1 Ru at 2.62, 3 Ru at 2.65, 2 Ru at 2.66, 4 Ru at 2.72, 2 Ru at 2.73", "off_its_site_Å": 0.01, "Bader_charge": 0.83}, "H": {"neighbours_Å": "1 Ru at 1.91, 2 Ru at 1.93, 2 Ru at 1.94, 1 Ru at 1.95", "Bader_charge": -0.2}}}], "greatest_binding_energy_of_these_eV": {"r²SCAN": 0.046, "PBEsol": 0.044, "RPBE": 0.041}, "the_methods'_agreement": {"the_closest_form": "attracts in r²SCAN, PBEsol and RPBE", "each_method's_lowest_form": "attracts in r²SCAN, PBEsol and RPBE", "methods_that_prefer_another_form_than_r²SCAN's_by_over_0.02_eV": "none"}, "pairing_constant": {"about": "The number of pairs over the product of the lone guests' numbers, all three counted per host atom, in a dilute solution at equilibrium. It's summed over the listed forms that bind, each by its number of orientations, and has no vibrational or magnetic entropy, so it's good only to an order of magnitude at best. It's less sure where a lone guest rattles on its site, as F does in Cu, whose 24 orientations could as well count as one. The guests may not move fast enough to reach it.", "log10_at_100_°C": {"r²SCAN": 1.7, "PBEsol": 1.7, "RPBE": 1.7}, "log10_at_400_°C": {"r²SCAN": 1.6, "PBEsol": 1.6, "RPBE": 1.5}}, "atoms_near_r²SCAN's_lowest_pair_Å": "Mo 0.00 0.00 0.00; H 0.00 -1.63 -1.14; Ru 0.00 -3.21 -2.19; Ru 1.39 -0.81 -2.19; Ru -1.39 -0.81 -2.19; Ru 1.38 -2.41 -0.01; Ru -1.38 -2.41 -0.01; Ru 0.00 1.54 2.11; Ru 1.37 -0.82 2.11; Ru -1.37 -0.82 2.11; Ru 0.00 1.53 -2.17; Ru -1.37 2.31 -0.03; Ru 1.37 2.31 -0.03; Ru 2.73 -0.03 -0.03; Ru -2.73 -0.03 -0.03; Ru 2.72 -3.17 -2.17; Ru -2.72 -3.17 -2.17; Ru 0.00 -4.74 -0.03", "run_times": ["a reference's energy against its size, by r²SCAN in VASP (2 atoms): 155 s on 32 vCPUs (AMD EPYC).", "a reference's energy against its size, by PBEsol in VASP (2 atoms): 89 s on 32 vCPUs (AMD EPYC).", "a reference's energy against its size, by RPBE in VASP (2 atoms): 108 s on 32 vCPUs (AMD EPYC).", "a relaxation by r²SCAN at the quick settings, in VASP, 11 runs (96 to 97 atoms): 1,445 to 10,081 s each on 32 vCPUs (AMD EPYC).", "the strained host, for its stiffness, by r²SCAN in VASP, 6 runs (2 atoms): 556 to 1,048 s each on 32 vCPUs (AMD EPYC).", "tests of the perfect cell for a distortion and a moment, by r²SCAN in VASP (96 atoms): 9,716 s on 32 vCPUs (AMD EPYC).", "a single point by r²SCAN at the final settings, and on a denser mesh with its density held, in VASP, 9 runs (96 to 97 atoms): 3,236 to 14,928 s each on 32 vCPUs (AMD EPYC, Intel Xeon).", "a search with the learned potential PET-MAD, 6 runs: 27 to 145 s each on 8 vCPUs (AMD EPYC, Intel Xeon).", "a single point by PBEsol at the final settings, in VASP, 7 runs (96 to 97 atoms): 826 to 2,917 s each on 32 vCPUs (AMD EPYC).", "a single point by RPBE at the final settings, in VASP, 7 runs (96 to 97 atoms): 623 to 4,792 s each on 32 vCPUs (AMD EPYC, Intel Xeon)."]}